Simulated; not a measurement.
{"material": "amorphous Si₁₈Ga₁₂Te₇₀", "family": "chalcogenide glasses", "design": {"Ge": 0, "As": 0, "Sb": 0, "Si": 18, "Ga": 12, "chalcogens": {"Te": 100}}, "nominal_atomic_percent": {"Si": 18, "Ga": 12, "Te": 70.0}, "method": "A learned potential (a NEP fitted to r²SCAN-D3) cooled 16 melts of about 400 atoms from 1400 K at 0.5 K/ps in LAMMPS. The melts were cooled under 0.1 GPa, which was then released. The densities and neighbours are the potential's, at 300 K, over the 16 that stayed amorphous. The mean coordination counts an atom's neighbours, which lie within 1.18 times the sum of the covalent radii. The neighbours are counted in the same way. The rest are means over small cells, which the potential quenched faster. r²SCAN-D3 in the DFT code relaxed the atoms without spin, in a cell whose volume the potential had set, and HSE06 was run on the result. A gap lies between a cell's highest filled and lowest empty levels at Γ. The gap without tail states leaves about four orbitals per hundred atoms out of each band. The formation energy is from the elements' crystals, with no correction. The quench is many orders of magnitude faster than any real melt's, and the glass has no hydrogen or pores, so a deposited film may be denser or lighter. This composition may crystallise or unmix when it is really melted. In tests r²SCAN-D3 lowered the potential's resting cells by 20 to 75 meV/atom, so the potential's structures are approximate.", "check_against_measurements": {"summary": "This method's density was compared with 44 bulk chalcogenide glasses. It was 5% low on average and 12% low at worst, and a change between any two was off by 4.4% (root mean square). Between like glasses of one series it did no better than keeping the volume of an atom constant. The error follows the composition, for a reason that is unchecked. Ge–As–Se glasses with at most 25% Ge and at least 60% Se were 6 to 10% too light and GeS₂ 12%, while selenides with 33 to 40% Ge were within 2%, glasses with Ga within about 3%, and tellurides 0 to 5% too light. The number density is the same quantity over the known mean mass, so it has the same errors. No deposited film was compared, and nor was any gap, formation energy or coordination number.", "properties": {"density": {"bar": "met", "least_change_taken_as_resolved": "13%"}, "number density": {"bar": "met", "least_change_taken_as_resolved": "13%"}}}, "density_g_per_cm3": {"mean": 4.734, "standard_error": 0.009}, "atoms_per_nm3": {"mean": 27.749, "standard_error": 0.051}, "mean_coordination": {"mean": 2.684, "standard_error": 0.004}, "formation_energy_ev_per_atom": {"mean": -0.063, "standard_error": 0.006}, "r2scan_gap_ev": {"mean": 0.476, "standard_error": 0.108}, "r2scan_gap_without_tail_states_ev": {"mean": 1.16, "standard_error": 0.062}, "hse06_gap_ev": {"mean": 0.723, "standard_error": 0.161}, "hse06_gap_without_tail_states_ev": {"mean": 1.535, "standard_error": 0.082}, "each_glass_density_g_per_cm3": [4.768, 4.668, 4.7, 4.739, 4.683, 4.705, 4.781, 4.728, 4.749, 4.773, 4.723, 4.761, 4.736, 4.701, 4.781, 4.749], "neighbours": {"Ga": {"Si": {"number": 0.013, "distance_angstrom": 2.456}, "Te": {"number": 3.978, "distance_angstrom": 2.652}}, "Si": {"Ga": {"number": 0.009, "distance_angstrom": 2.456}, "Si": {"number": 0.411, "distance_angstrom": 2.36}, "Te": {"number": 3.58, "distance_angstrom": 2.536}}, "Te": {"Ga": {"number": 0.682, "distance_angstrom": 2.652}, "Si": {"number": 0.921, "distance_angstrom": 2.536}, "Te": {"number": 0.519, "distance_angstrom": 2.849}}}, "small_cells": {"asked": 6, "relaxed": 6, "with_hse06": 6, "whose_relaxation_ended_early": 0, "with_crystalline_order": 0}, "run_times": ["a learned potential's quench at 0.5 K/ps in LAMMPS, 4 melts to a run, 4 runs (400 atoms): 4,754 to 4,927 s each on 4 vCPUs (AMD EPYC).", "a learned potential's quench of 6 small cells in LAMMPS (80 atoms): 199 s on 4 vCPUs (AMD EPYC).", "r²SCAN-D3 relaxation, 6 runs (80 to 83 atoms): 362 to 751 s each on 16 vCPUs (AMD EPYC, Intel Xeon).", "r²SCAN-D3 single point, 6 runs (80 to 83 atoms): 11 to 20 s each on 16 vCPUs (AMD EPYC, Intel Xeon).", "HSE06 single point, 6 runs (80 to 83 atoms): 28 to 149 s each on 16 vCPUs (AMD EPYC, Intel Xeon)."]}